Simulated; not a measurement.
{"formula": "HfTi2Zn9", "space_group": "R-3m", "property": "magnetic ground state among collinear orders", "method": {"name": "r²SCAN", "program": "dft", "known_error": "On metals with no moment on V to Ni or in an f shell in our tests, it told rightly whether a magnet has a net moment or is an antiferromagnet in 4 of 7, gave moments to 7 of 18 that have no magnetic order, and made weak magnets' moments several times too large. Its competing phases and elements may have used any of our builds. Put on one zero, their energies agreed within 0.13 meV per atom in nine of ten, but about one magnetic run in fifty ended in another state."}, "notes": ["The moments are spins alone, and a site's is that within a sphere whose radius is about 0.4 of its atom's shortest bond.", "The values with spin–orbit coupling rest on a further run, with no atom moved and the spins started along c. All the others leave it out.", "r²SCAN can give a metal moments that are too large, or that the real one lacks, and can choose the wrong order."], "caution": "Some of these results are doubtful; see the notes after them.", "values": {"magnetic_order": "antiferromagnetic", "kind_of_order_is_decided_in_this_method": true, "net_moment_μB_per_formula_unit": 0.0, "site_moments_μB": {"Ti": [0.99, -0.99]}, "with_spin_orbit": {"sizes_of_spin_moments_μB": {"Ti": 1.0}}, "without_it_on_the_same_k_points": {"sizes_of_spin_moments_μB": {"Ti": 1.0}}, "list_of_orders": [{"order": "the ground state's order (spins opposed in none of the Ti–Ti pairs at 3.10 Å and all at 7.08 Å)", "energy_meV_per_magnetic_atom": -7.1}, {"order": "parallel spins", "energy_meV_per_magnetic_atom": 0}, {"order": "spins opposed in 1/6 of the Ti–Ti pairs at 3.10 Å and all at 7.08 Å", "energy_meV_per_magnetic_atom": 16.9}, {"order": "spins opposed in 1/3 of the Ti–Ti pairs at 3.10 Å and none at 7.08 Å", "energy_meV_per_magnetic_atom": 25}, {"order": "spins opposed in all of the Ti–Ti pairs at 3.10 Å and none at 7.08 Å (0.2 μB on Ti)", "energy_meV_per_magnetic_atom": 124}]}, "structure": {"cell": {"a": 5.042, "c": 24.401}, "sites": [["Hf", "3a", 0, 0, 0], ["Ti", "6c", 0, 0, 0.1453], ["Zn", "3b", 0, 0, 0.5], ["Zn", "6c", 0, 0, 0.3346], ["Zn", "18h", 0.1635, 0.8365, 0.2481]], "relaxed_in": "r²SCAN", "starting_structure": "a calculated one from the Alexandria database"}, "ground_state": {"method": "r²SCAN", "program": "dft", "energy_above_hull_meV_per_atom": 33}, "notes_on_the_results": {"notes": ["By their coarse meshes of k-points, the list's energies can be several meV off.", "Spins are parallel out to 5.91 Å, and opposed in all of the Ti–Ti pairs at 7.09 Å and in none at 7.77 Å. The spins form (001) layers 1.0 to 7.1 Å apart, two up and two down.", "This is the lowest state found from ten collinear starts. The list's distances and energies, per Ti, are from rougher runs with fewer k-points, on the structure relaxed from parallel spins. With the two compared states relaxed and with the full k-points, this state lies 10.9 meV per Ti below parallel spins. The list leaves out further states, from +35 up."]}}